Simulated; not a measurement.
{"formula": "Zn2PaNpO8", "space_group": "C2/m", "property": "Mössbauer parameters", "of": {"nucleus": "237Np"}, "method": {"name": "r²SCAN", "program": "dft", "known_error": "In our tests its isomer shifts missed 6 measured ones by 6 mm/s on average, of a range of 92."}, "notes": ["The parameters are for atoms at rest. They are calculated with harder PAW data than usual. Velocities are for the γ ray of 59.54 keV. The coupling is eQVzz, for the ground level's tabulated quadrupole moment Q of +3886 mb (Stone, IAEA, INDC(NDS)-0833, 2021).", "The isomer shift is against NpAl₂, from the density at the nucleus by a straight line that is fitted to the measured shifts of 6 sites. So few sites, of which only one is in a metal, make the known error itself unsure. The one of Np(VI) was missed by 16 mm/s when it was left out of the fit. We haven't compared this nucleus's calculated couplings with measured ones.", "Spin–orbit coupling is left out, which can move the gradients at and beside Pa and Np. In our tests it moved some heavy elements' by next to nothing, and Bi's in Bi₂Se₃ by over half.", "The remaining notes are on the crystal's structure and ground state.", "Few compounds of Pa have been made, so a missing competing phase is likelier than usual.", "Where empty 5f levels set the gap, that in r²SCAN can be far narrower than a hybrid functional's, and we haven't tested it against measurement.", "With spin–orbit coupling a gap in r²SCAN is usually too narrow, so it needn't be nearer the real one than the gap without."], "structure": {"cell": {"a": 6.779, "b": 6.386, "c": 7.15, "beta": 92.11}, "sites": [["Zn", "4i", 0.4833, 0, 0.7799], ["Pa", "2a", 0, 0, 0], ["Np", "2c", 0, 0, 0.5], ["O", "4i", 0.2712, 0, 0.5155], ["O", "4i", 0.3016, 0, 0.0025], ["O", "8j", 0.0024, 0.2007, 0.263]], "relaxed_in": "r²SCAN", "starting_structure": "a calculated one from the Alexandria database"}, "values": {"sites": {"Np": {"isomer_shift_mm_per_s": -76, "quadrupole_coupling_mm_per_s": -227.8, "Vzz_1e21_V_per_m2": -116, "asymmetry": 0.6, "Vzz_axis": "along c"}}}, "ground_state": {"method": "r²SCAN", "program": "dft", "energy_above_hull_meV_per_atom": 62, "magnetic_order": "none"}, "run_times": {"this_property": ["r²SCAN single point with electric field gradients (12 atoms, 256 k-points, 800 eV cutoff): 2.4 min on 4 vCPUs (Intel Xeon)."]}}